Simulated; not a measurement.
{"formula": "Zr2NiZn3", "space_group": "P6_3/mmc", "property": "magnetic moments under pressure", "method": {"name": "r²SCAN, from cells of slightly less and more volume with the shape and atoms relaxed, at 0 K", "program": "dft", "known_error": "In our tests of r²SCAN on three strongly magnetic metals, the net moment's fall with pressure was within 12% of the measured one in two of them, but three times too small in YFe₂, and in 29 crystals whose d ln m/d ln V was 1 or more, another meta-GGA found no magnetic order in half, and typically differed by a factor of two in the rest."}, "notes": ["The remaining notes are on the crystal's structure and ground state.", "r²SCAN can give a metal moments that are too large, or that the real one lacks, and can choose the wrong order."], "caution": "Some of these results are doubtful; see the notes after them.", "structure": {"cell": {"a": 5.135, "c": 8.311}, "sites": [["Zr", "4f", "1/3", "2/3", 0.0591], ["Ni", "2a", 0, 0, 0], ["Zn", "6h", 0.8344, 0.6688, 0.25]], "relaxed_in": "r²SCAN", "starting_structure": "a calculated one from the Alexandria database"}, "values": {"log_moment_slope_with_log_volume": 1.78, "hydrostatic_bulk_modulus_GPa": 123}, "ground_state": {"method": "r²SCAN", "program": "dft", "energy_above_hull_meV_per_atom": 59, "magnetic_order": "ferromagnetic"}, "notes_on_the_results": {"notes": ["With 2% less and more volume (steps of 0.02 in ln V), and the shape and atoms relaxed, in the same magnetic order, the pressure changes by +2.55 and −2.35 GPa, which is a bulk modulus of 123 GPa. Each 1% of volume changes a by 0.34% and c by 0.33%.", "The integral of the spin density's size, which is 0.36 μB per atom, changes by −3.69% when squeezed and by +3.44% when stretched, so d ln m/d ln V is 1.78. The net moment changes by −0.080 and +0.076 μB per formula unit.", "Its elastic constants didn't settle whether the structure is mechanically stable, and these results are for it with its symmetry kept."]}, "run_times": {"this_property": ["r²SCAN relaxation in a fixed cell, 5 runs (12 atoms, 600 k-points, spin-polarised): from 29 s (2 steps) to 38 s (1 step) on 16 vCPUs (Intel Xeon), summing to 2.9 min."]}}